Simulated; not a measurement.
{"formula": "CoMnTeO6", "space_group": "P4_2nm", "property": "lattice thermal conductivity", "of": {"temperature_K": 600}, "method": {"name": "the phonons' Boltzmann equation with three-phonon, four-phonon and isotope scattering but none by spins, and wave-like tunnelling between branches, on forces from r²SCAN+U", "program": "The DFT code, phono3py 4.13 and FourPhonon 1.3, with our own scripts for the force constants", "known_error": "In our test of r²SCAN near 300 K on 44 crystals that are bonded in three dimensions, it lay typically 13% above single crystals' measured values and 50% above polycrystals', and one in ten was off by a factor of 2. None of those was a metal or a magnet, or held hydrogen."}, "notes": ["The conductivity is a mean over directions, for the perfect lattice as it is at 0 K, whether or not that survives to this temperature.", "The forces are those of the ferromagnetic state that was calculated, at 0 K. Heat that the spins carry is left out, and so is their scattering of phonons. That scattering would lower the lattice's part, above all where the spins are disordered. In our test at 300 K, MnF₂, MnO and MnTe, and NiO and Fe₂O₃ with a U, came out at 0.7 to 1.4 times their measured conductivities, but Cr₂O₃ at 3.4 times.", "The strongest bonds set the cubic forces' share, which says little of a loosely held atom.", "The carriers' medians are weighted by the heat that each mode carries, and that of the free path needn't be the product of the other two. These medians follow whichever modes still carry the heat, so more scattering can raise them.", "Branches are counted from the lowest at each wavevector.", "The phonons' mesh has 405 wavevectors, and a listed mode's share of the heat is that of all its equivalent wavevectors together. The modes nearest Γ also stand for the longer waves that the mesh misses, so their shares, and those of the lowest frequencies, depend on the mesh.", "Tunnelling between branches is in the conductivity, and is left out of the shares of the heat and of the medians.", "The crystal is taken as perfectly ordered, and any mixing of its elements on one kind of site, as in a solid solution, would usually lower the conductivity, and greatly if their masses differ widely.", "An element's sites are numbered in the order in which the structure lists them.", "The heat capacity and the diffusivity too are the vibrations' alone.", "Wavevectors q are in the reciprocal axes of the conventional cell.", "The values leave out spin–orbit coupling.", "The remaining notes are on the crystal's structure and ground state.", "In our tests on oxides, the gap in r²SCAN with a U missed measured ones by 0.5 eV on average, and was about as often too wide as too narrow.", "r²SCAN+U can choose the wrong magnetic order, or give one to a crystal that really has none."], "caution": "Some of these results are doubtful; see the notes after them.", "structure": {"cell": {"a": 4.555, "c": 9.032}, "sites": [["Co", "2a", 0, 0, 0], ["Mn", "2a", 0, 0, 0.3306], ["Te", "2a", 0, 0, 0.6674], ["O", "4c", 0.2012, 0.2012, 0.8258], ["O", "4c", 0.1997, 0.1997, 0.1737], ["O", "4c", 0.1871, 0.1871, 0.4979]], "relaxed_in": "r²SCAN+U (U = 2.3 eV on Co and 1.7 eV on Mn)", "starting_structure": "a calculated one from the Alexandria database"}, "values": {"conductivity_W_per_m_K": 10, "conductivity_by_axis_W_per_m_K": {"a": 9.8, "b": 9.8, "c": 11}, "isotopically_pure_conductivity_W_per_m_K": 10, "conductivity_in_100_nm_grains_W_per_m_K": 7.1, "conductivity_by_axis_within_one_100_nm_grain_W_per_m_K": {"a": 7.0, "b": 7.0, "c": 7.3}, "frequency_below_which_heat_is_carried_in_100_nm_grains_cm-1": {"50%": 109, "90%": 242}, "percent_of_heat_by_the_lowest_three_branches_in_100_nm_grains": 66, "lattice_thermal_diffusivity_mm2_per_s": 2.8, "isochoric_heat_capacity_MJ_per_m3_K": 3.64, "heat_carriers": {"median_free_path_nm": 33, "median_speed_km_per_s": 3.9, "median_lifetime_ps": 7.7, "percent_of_heat_capacity_that_carries_half_the_heat": 0.92}, "frequency_below_which_heat_is_carried_cm-1": {"50%": 92, "90%": 192}, "percent_of_heat_by_frequency_cm-1": {"0 to 50": 17, "50 to 100": 37, "100 to 150": 29, "150 to 200": 7, "200 to 250": 4, "250 to 300": 3, "over 300": 3}, "percent_of_heat_by_branch": {"1": 34, "2": 20, "3": 21, "4": 4, "5": 6, "6": 2, "7 to 54": 13}, "modes_that_carry_the_most_heat": [{"branch": 3, "at": "q = (1/9, 0, 1/5)", "equivalent_wavevectors": 8, "frequency_cm-1": 82, "speed_km_per_s": 7.4, "lifetime_ps": 12, "percent_of_heat": 4.7}, {"branch": 3, "at": "q = (1/9, 0, 0)", "equivalent_wavevectors": 4, "frequency_cm-1": 54, "speed_km_per_s": 6.5, "lifetime_ps": 22, "percent_of_heat": 3.9}, {"branch": 1, "at": "q = (1/9, 0, 0)", "equivalent_wavevectors": 4, "frequency_cm-1": 34, "speed_km_per_s": 4.1, "lifetime_ps": 50, "percent_of_heat": 3.7}, {"branch": 3, "at": "q = (0, 0, 1/5)", "equivalent_wavevectors": 2, "frequency_cm-1": 60, "speed_km_per_s": 8.0, "lifetime_ps": 30, "percent_of_heat": 3.6}, {"branch": 1, "at": "q = (1/9, 0, 1/5)", "equivalent_wavevectors": 8, "frequency_cm-1": 43, "speed_km_per_s": 3.9, "lifetime_ps": 31, "percent_of_heat": 3.3}, {"branch": 1, "at": "q = (1/9, 1/9, 1/5)", "equivalent_wavevectors": 8, "frequency_cm-1": 45, "speed_km_per_s": 3.7, "lifetime_ps": 26, "percent_of_heat": 2.2}, {"branch": 1, "at": "q = (2/9, 1/9, 1/5)", "equivalent_wavevectors": 16, "frequency_cm-1": 70, "speed_km_per_s": 4.1, "lifetime_ps": 11, "percent_of_heat": 2.0}, {"branch": 2, "at": "q = (1/9, 0, 1/5)", "equivalent_wavevectors": 8, "frequency_cm-1": 55, "speed_km_per_s": 5.0, "lifetime_ps": 12, "percent_of_heat": 1.9}], "heat_capacity_weighted_anharmonic_linewidth_percent_of_frequency": 1.9, "cubic_forces_at_classical_thermal_displacements_percent_of_harmonic": 19, "four_phonon_percent_of_heat_carrying_phonons_scattering": 5, "tunnelling_percent_of_conductivity": 5}, "ground_state": {"method": "r²SCAN+U", "program": "dft", "energy_above_hull_meV_per_atom": 0, "magnetic_order": "ferromagnetic"}, "notes_on_the_results": {"notes": ["The force constants were fitted to the forces in 78 randomly displaced supercells, without the long-range forces of Born charges, which couldn't be calculated.", "The conductivity would be 5% higher without four-phonon scattering, and 1% higher in the relaxation-time approximation.", "Our own correction for the longest sound waves, which phono3py's mesh samples poorly, gives 13% of the conductivity.", "The grains' walls are taken to scatter every phonon. The conductivity in grains includes 0.52 W/(m K) of tunnelling, which was calculated again with the walls' scattering added to the modes' widths. The values by axis within one grain include tunnelling.", "Tunnelling isn't calculated again for the mean values without four-phonon scattering and with one isotope of each element, but is held at 0.51 W/(m K).", "By the fitted force constants, the lowest optical mode at Γ is 120 cm⁻¹, moving the atoms mostly perpendicular to c, with 100% of its kinetic energy on O (40% on O2 and 36% on O1); and the lowest mode of the waves that double the cell, at Z, is 75 cm⁻¹, moving the atoms mostly perpendicular to c, with 41% of its kinetic energy on Te, 26% on O, 18% on Co and 16% on Mn. A mode can be low because its atoms are heavy, so these shares needn't show which atom is held most loosely.", "A separate calculation of its harmonic spectrum, by frozen waves, found no imaginary mode at its own wavevectors.", "The remaining notes are on the crystal's structure and ground state.", "The gap depends on the magnetic order: on the k-points of the final runs in r²SCAN+U, an order with opposed spins at +15.7 meV per Co or Mn atom has a gap about 0.5 eV wider than the given order's."]}, "run_times": {"this_property": ["Drawing of randomly displaced supercells: 3 s on 4 vCPUs (AMD EPYC).", "r²SCAN+U single point, 82 runs (spin-polarised): from 25 s (54 atoms, 12 k-points) to 3.0 min (90 atoms, 3×3×3 k-mesh) on 16 vCPUs (AMD EPYC), summing to 83 min.", "PBEsol+U single point, 13 runs (18 atoms, spin-polarised): from 11 s (32 k-points, light settings) to 47 s (256 k-points) on 4 vCPUs (AMD EPYC), summing to 4.4 min.", "PBEsol+U single point (18 atoms, 486 k-points, spin-polarised): 20 s on 16 vCPUs (AMD EPYC).", "PBEsol+U search for the lowest filling of the orbitals, 2 runs (18 atoms, 18 k-points, spin-polarised, light settings): 12 to 32 s each on 4 vCPUs (AMD EPYC).", "PBEsol+U relaxation (18 atoms, 100 k-points, spin-polarised, 6 steps): 17 s on 16 vCPUs (AMD EPYC).", "PBEsol+U single point with band energies, 3 runs (18 atoms, 486 k-points, spin-polarised): from 21 s (bands at 3 k-points) to 26 s (bands at 124 k-points) on 16 vCPUs (AMD EPYC), summing to 71 s.", "phono3py and FourPhonon, phonon Boltzmann transport with three-phonon scattering and randomly sampled four-phonon processes, after a fit of force constants to given forces (18 atoms, 405 three-phonon q-points): 2.4 min on 16 vCPUs (AMD EPYC).", "Together these used 24 vCPU-hours."]}}